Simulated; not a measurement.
{"formula": "Ca6In5Bi", "space_group": "Cmmm", "property": "relaxed structure and formation energy", "method": {"name": "r²SCAN", "program": "dft", "known_error": "On alloys and other crystals with few anions or none in our tests, it missed measured formation enthalpies by 0.05 eV per atom and volumes by 1.5% on average. Its competing phases and elements may have used any of our builds. Put on one zero, their energies agreed within 0.13 meV per atom in nine of ten, but about one magnetic run in fifty ended in another state."}, "notes": ["A learned potential took the relaxation's first steps, and DFT finished it. No distortion of lower symmetry was looked for, except any that an order of spins or orbitals brings, so the crystal may be unstable against one.", "The values with spin–orbit coupling rest on a further run, with no atom moved. All the others leave it out.", "The hull is built from a list of measured and predicted phases of these elements, in the same method. Most of those were relaxed by a learned potential and then loosely by DFT, which in a few left the potential's cell as it was.", "Without spin–orbit coupling, which lowers free atoms of Tl, Pb, Bi and Po, the cohesive energy is too high.", "The states at the Fermi level are averaged over about 0.1 eV.", "A label such as Ca1 counts that element's sites, in the structure's order.", "The formation energy is relative to fcc Ca, tetragonal In and rhombohedral Bi.", "Our list of phases has no other structure of this formula, so none was compared."], "structure": {"cell": {"a": 5.481, "b": 16.708, "c": 7.548}, "sites": [["Ca", "4k", 0, 0, 0.254], ["Ca", "8n", 0, 0.3361, 0.2469], ["In", "2b", 0.5, 0, 0], ["In", "4i", 0, 0.1686, 0], ["In", "4j", 0, 0.1805, 0.5], ["Bi", "2c", 0.5, 0, 0.5]], "relaxed_in": "r²SCAN", "before_relaxation": {"source": "a calculated one from the Alexandria database", "space_group": "Cmmm", "cell": {"a": 5.521, "b": 16.748, "c": 7.589}, "sites": [["Ca", "4k", 0, 0, 0.2537], ["Ca", "8n", 0, 0.3347, 0.2471], ["In", "2b", 0.5, 0, 0], ["In", "4i", 0, 0.1677, 0], ["In", "4j", 0, 0.1788, 0.5], ["Bi", "2c", 0.5, 0, 0.5]]}}, "values": {"formation_energy_eV_per_atom": -0.627, "energy_above_hull_meV_per_atom": 61, "cohesive_energy_eV_per_atom": 2.86, "band_gap_eV": 0.0, "states_at_fermi_level_per_eV_per_atom": 0.34, "unenhanced_sommerfeld_coefficient_mJ_per_K2_per_mol_of_atoms": 0.81, "density_g_per_cm3": 4.92, "volume_Å3_per_atom": 28.8, "magnetic_order": "none", "formation_energy_with_spin_orbit_eV_per_atom": -0.628, "band_gap_with_spin_orbit_eV": 0.0, "states_at_fermi_level_with_spin_orbit_per_eV_per_atom": 0.34, "dimensions_of_bonding": 3, "is_polar": false, "nearest_neighbours_Å": {"Ca–In": 3.23, "Ca–Bi": 3.31}, "neighbours": {"Ca1": "2 Bi at 3.31 Å, 6 In (2 at 3.34, 2 at 3.41 and 2 at 3.54 Å) and 6 Ca (1 at 3.71, 1 at 3.83 and 4 at 3.87 Å)", "Ca2": "7 In at 3.23 to 3.36 Å, 1 Bi at 3.34 Å and 6 Ca at 3.73 to 3.97 Å", "In1": "8 Ca (4 at 3.31 and 4 at 3.34 Å) and 2 Bi at 3.77 Å", "In2": "8 Ca (4 at 3.32, 2 at 3.36 and 2 at 3.41 Å)", "In3": "8 Ca (2 at 3.23, 4 at 3.35 and 2 at 3.54 Å) and 2 In at 3.59 Å", "Bi": "8 Ca (4 at 3.31 and 4 at 3.34 Å) and 2 In at 3.77 Å"}, "lowest_mixture_of_other_formulas": [{"formula": "CaIn", "space_group": "I4/mmm", "share_of_atoms": 0.611, "formation_energy_eV_per_atom": -0.586, "structure_is_from": "the Materials Project"}, {"formula": "Ca5Bi3", "space_group": "Pnma", "share_of_atoms": 0.222, "formation_energy_eV_per_atom": -1.042, "structure_is_from": "the Materials Project"}, {"formula": "CaIn2", "space_group": "P6_3/mmc", "share_of_atoms": 0.167, "formation_energy_eV_per_atom": -0.594, "structure_is_from": "the Materials Project"}], "energy_above_that_mixture_meV_per_atom": 61}, "notes_on_the_results": {"notes": ["No lower state came from starting with parallel or opposed spins."]}, "run_times": {"relaxation_and_ground_state": ["The learned potential PET-MAD, first guess at the structure, which DFT may not use (12 atoms): 9 s on 4 vCPUs (Intel Xeon).", "r²SCAN single point, 3 runs (12 atoms): from 15 s (120 k-points, light settings) to 22 s (24 k-points, spin-polarised) on 4 vCPUs (AMD EPYC), summing to 52 s.", "r²SCAN single point, 8 runs: from 5 s (12 atoms, 120 k-points, spin-polarised, light settings) to 25 s (24 atoms, 60 k-points, spin-polarised, light settings) on 16 vCPUs, summing to 1.9 min.", "r²SCAN relaxation, 2 runs (12 atoms): 12 s (144 k-points, 6 steps) and 20 s (270 k-points, 3 steps) on 16 vCPUs (AMD EPYC).", "r²SCAN single point with band energies (12 atoms, 144 k-points, bands at 116 k-points): 22 s on 16 vCPUs (AMD EPYC).", "r²SCAN single point with density of states (12 atoms, 72 k-points, 576-point k-mesh for the density of states): 19 s on 16 vCPUs (AMD EPYC).", "r²SCAN+SOC single point with density of states (12 atoms, 72 k-points, 576-point k-mesh for the density of states): 53 s on 16 vCPUs (AMD EPYC).", "Together these used 69 vCPU-minutes."]}}